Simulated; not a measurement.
{"material": "A free film of wurtzite (P6₃mc) ZnO with (10-10) faces, 6 layers of cations thick, at its crystal's own lattice, bare", "series": ["A free film of a compound in the phase wurtzite (P6₃mc) with (10-10) faces, 6 layers of cations thick, at its crystal's own lattice, bare. What changes is the compound.", "A free film of ZnO, about 1.5 nm thick, at its crystal's own lattice, bare. What changes is the phase and its face.", "A free film of wurtzite (P6₃mc) ZnO with (10-10) faces, at its crystal's own lattice, bare. What changes is the thickness.", "A free film of wurtzite (P6₃mc) ZnO with (10-10) faces, 6 layers of cations thick, bare. What changes is the strain.", "A free film of wurtzite (P6₃mc) ZnO with (10-10) faces, 6 layers of cations thick, at its crystal's own lattice, bare. What changes is the cell, in which a larger one allows more reconstructions."], "method": "Plane-wave PAW DFT in VASP 6.6.1, with static nuclei and a 600 eV cutoff, on a neutral periodic film of Zn12O12 with 14 Å of vacuum and a dipole correction. It was cut from the crystal's r²SCAN+rVV10 structure (indexed on a cell of 3.231, 3.231 and 5.200 Å at 90.0°, 90.0° and 120.0°), with a face of 3.231 × 5.200 Å at 90.0°. Energies are on a 3×3 k-mesh that is shifted off Γ. Levels are on a 6×4 one with Γ, which can miss a band's edge, and so are HSE06's energies, as differences from r²SCAN+rVV10's. One-shot HSE06 is HSE06's energy and levels on r²SCAN+rVV10's orbitals, without self-consistency. There is no vibrational energy, substrate or electrode. The learned potential PET-MAD, with an electrostatic term of ours, relaxed 212 arrangements of a face on 2 cuts of the crystal, with the inside held, and then 31 whole films. With its steps, r²SCAN+rVV10 relaxed 2 structures, and this is the lowest that keeps the phase. The others ended +0.07 eV from it. No larger cell was searched, and no other phase unless the film fell into it. Every atom was free, with no symmetry. The other functionals' values are single points on that structure and on its crystal's. By our own marks, a film keeps its phase if at most a twentieth of its middle layers' bonds break, as few are new, and as vectors they lie within 0.28 Å of the crystal's on average. A bond that moves by over 1.2 Å counts as broken.", "known_errors": ["r²SCAN+rVV10's bare surface energies, as means over Wulff shapes, against 17 measured on oxides, nearly all by calorimetry on powders: 28% off on average (our mark is 25%), and 7 are too large in size; the changes between them are 79% off (mark 50%), and 37 of 49 go the right way. This missed our marks. The measurements disagree too: monoclinic ZrO2 has 3.45 J/m² by its heat of solution (Radha et al., 2009), and 1.93 by that of adsorbing water (Drazin and Castro, 2015).", "r²SCAN+rVV10's shifts of the outer atoms, against 18 from diffraction on TiO2, Al2O3, MgO and ZnO: 64% off on average (our mark is 40%), and 12 are too large in size; 16 of 18 have the right sign. This missed our marks.", "The crystals' ionisation energies in HSE06, one-shot or self-consistent, against 9 from photoemission on oxides and GaN: 7% off on average (our mark is 10%), and 3 are too large in size; the changes between them are 71% off (mark 50%), and 24 of 27 go the right way. This missed our marks.", "A search with twice the effort, from another seed, found a lower form, by over 0.02 J/m², in 0 of 40 bare films that keep their phase. The largest gain was 0.00 J/m², or 0% of their mean surface energy.", "The records give the forms so found, but a film with no such start may have missed as much.", "In PBEsol, Quantum ESPRESSO's energies for each area differ from VASP's by 1.1% on average, in 82 of our bare films.", "On average over the 27 of our bare ZnO films that had both, one-shot HSE06 differs from self-consistent HSE06 by 0.4% in the energy for each area, +0.32 eV (+5.0%) in the ionisation energy and +0.09 eV (+3.4%) in the gap."], "thickness_at_the_crystal's_density_nm": 1.68, "r²SCAN+rVV10_phase": "Of the 24 bonds that its middle has as cut, it has broken 0, and it has made 0 new. As vectors they lie 0.03 Å from the crystal's. The coordination there is 4.0. So it keeps its phase.", "energies": {"about": "The film's energy over that of its crystal, for the area of its two faces, so it's their mean.", "surface_energy_J_per_m2": {"r²SCAN+rVV10": 1.292, "r²SCAN": 1.117, "PBEsol": 1.0, "LDA": 1.134, "one-shot HSE06": 1.009, "spread_as_percent_of_the_main_value": 23}, "the_compound's_usual_phase": "wurtzite (P6₃mc)", "the_film's_energy_over_that_phase's_crystal_meV_per_cation": {"r²SCAN+rVV10": 225.9, "r²SCAN": 195.3, "PBEsol": 174.7, "LDA": 198.1, "one-shot HSE06": 176.3}}, "r²SCAN+rVV10_stress": {"about": "The film's stress beyond its crystal's, as the mean of its two faces. It's positive where a face would shrink, and x is along the cell's first axis.", "surface_stress_N_per_m": {"xx": -1.49, "yy": -1.17, "xy": 0.0}}, "r²SCAN+rVV10_polarisation": {"cations'_mean_shift_against_the_anions_along_x_y_and_the_normal_A": {"in_the_crystal": [0.0, 0.624, 0.0], "in_the_film's_middle": [0.0, 0.626, 0.001]}, "about_that_shift": "The film's is the crystal's, plus the mean change in each middle cation's offset from the centre of the 5 anions that are its nearest in the unstrained crystal.", "that_shift_in_the_middle_along_the_crystal's_as_percent_of_it": 100}, "levels_eV": {"the_top's_vacuum_over_the_bottom's": {"r²SCAN+rVV10": -0.01, "r²SCAN": -0.01, "PBEsol": -0.01, "LDA": -0.01}, "about_the_edges": "Against the vacuum beside each face. The film's own edges are its last filled and first empty levels, wherever in the film they lie. The crystal's edges are those of the bulk, placed by the mean potential at the middle layers' cations, so they leave out surface states and confinement.", "the_film's_own_edges": {"r²SCAN+rVV10": {"top": {"ionisation_energy": 5.91, "electron_affinity": 4.81}, "bottom": {"ionisation_energy": 5.92, "electron_affinity": 4.82}, "gap": 1.1}, "one-shot HSE06": {"top": {"ionisation_energy": 6.99, "electron_affinity": 4.54}, "bottom": {"ionisation_energy": 7.0, "electron_affinity": 4.55}, "gap": 2.45}}, "the_crystal's_edges": {"r²SCAN+rVV10": {"top": {"ionisation_energy": 6.25, "electron_affinity": 5.07}, "bottom": {"ionisation_energy": 6.27, "electron_affinity": 5.08}, "gap": 1.19}, "one-shot HSE06": {"top": {"ionisation_energy": 7.31, "electron_affinity": 4.73}, "bottom": {"ionisation_energy": 7.33, "electron_affinity": 4.75}, "gap": 2.58}}, "a_triplet's_energy_over_this_state_in_r²SCAN+rVV10": "about 3.0. "}, "r²SCAN+rVV10_structure": {"about": "Coordinations are Hoppe's effective ones, with their weighted bond lengths. An anion's charge is Bader's, with its hydrogens'. A face's anions are those down to 1.2 Å under its outer layer of cations.", "space_group_within_0.05_A": "Pmc2_1", "its_cut_leaves_two_like_faces": true, "the_crystal": {"coordination": 4.0, "bond_A": 1.969, "bader_charge_e": 1.27, "anions": ["2 O on 4 cations at 1.97 Å, -1.27 e"]}, "layers_of_cations_from_the_top": {"coordination": [3.4, 4.0, 4.0, 4.0, 4.0, 3.4], "bond_A": [1.923, 1.969, 1.969, 1.969, 1.969, 1.923], "bader_charge_e": [1.24, 1.26, 1.27, 1.27, 1.26, 1.24]}, "spacings_between_them_A": [2.703, 2.784, 2.792, 2.784, 2.703], "their_changes_from_the_crystal's_percent": [-3.4, -0.5, -0.2, -0.5, -3.4], "each_face's_anions_and_any_foreign_ones_inside": {"top": ["1 O on 3 cations at 1.89 Å, -1.22 e", "1 O on 4 cations at 1.95 Å, -1.25 e"], "bottom": ["1 O on 3 cations at 1.89 Å, -1.22 e", "1 O on 4 cations at 1.95 Å, -1.25 e"]}, "cell_A": [[3.231, 0.0, 0.0], [0.0, 5.2, 0.0], [0.0, 0.0, 28.9]], "fractional_positions": {"O": "0.0004 0.8757 0.7582; 0.5010 0.3696 0.7252; 0.5006 0.8701 0.6622; 0.0009 0.3679 0.6284; 0.0004 0.8691 0.5651; 0.5005 0.3690 0.5318; 0.5006 0.8700 0.4681; 0.0006 0.3709 0.4349; 0.0010 0.8707 0.3715; 0.5009 0.3734 0.3377; 0.5012 0.8739 0.2748; 0.0009 0.3801 0.2418", "Zn": "0.0011 0.5270 0.7466; 0.5004 0.9911 0.7297; 0.5009 0.4930 0.6590; 0.0006 0.9868 0.6302; 0.0005 0.4896 0.5637; 0.5004 0.9890 0.5329; 0.5006 0.4900 0.4671; 0.0006 0.9915 0.4363; 0.0009 0.4897 0.3698; 0.5010 0.9964 0.3410; 0.5010 0.4956 0.2703; 0.0013 0.0314 0.2533"}}, "run_times": ["a crystal's r²SCAN+rVV10 relaxation in VASP, with steps from PET-MAD (4 atoms): 283 s on 8 vCPUs (AMD EPYC).", "a search of the faces with the learned potential PET-MAD, 3 runs (24 atoms): 106 to 250 s each on 16 vCPUs (AMD EPYC, Intel Xeon).", "a film's r²SCAN+rVV10 relaxation in VASP, with steps from PET-MAD, 2 runs (24 atoms): 346 to 435 s each on 16 vCPUs (Intel Xeon).", "relaxations with the learned potential PET-MAD (24 atoms): 14 s on 8 vCPUs (AMD EPYC).", "a film's single points in VASP, in r²SCAN+rVV10, r²SCAN, PBEsol and the LDA, with Bader's charges by critic2 (24 atoms): 473 s on 16 vCPUs (AMD EPYC).", "a film's r²SCAN+rVV10 single point in VASP, as a triplet (24 atoms): 485 s on 16 vCPUs (Intel Xeon).", "a film's one-shot HSE06 single point in VASP, after one in r²SCAN+rVV10 (24 atoms): 803 s on 16 vCPUs (AMD EPYC).", "a crystal's single points in VASP, in r²SCAN+rVV10, r²SCAN, PBEsol and the LDA, with Bader's charges by critic2, 2 runs (4 atoms): 141 to 258 s each on 8 vCPUs (AMD EPYC).", "a crystal's one-shot HSE06 single point in VASP, after one in r²SCAN+rVV10, 2 runs (4 atoms): 348 to 370 s each on 8 vCPUs (AMD EPYC)."]}